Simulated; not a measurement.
{"material": "amorphous SiO₂/largely crystalline HfO₂ with an oxide layer of 75% Sn and 25% Ge", "family": "dipole layers between amorphous silica and largely crystalline hafnia", "design": {"dopant": "Sn", "codopant": "Ge", "share": 25}, "added_cations_1e14_per_cm2": {"Ge": 1.81, "Sn": 5.44}, "method": "Learned potentials made this structure. NEP89 quenched the two films, and PET-MAD relaxed them, and then, with every mass set to 25 u, melted the middle of the stack at 5000 K, held it at 3200 K for 4.5 ps, cooled it to 1400 K in 9 ps and then to 100 K, and relaxed it. r²SCAN at 500 eV (PAW, Γ point, dipole correction) then relaxed it for up to 12 steps, towards 0.12 eV/Å. Atoms tagged 0 stayed where the potentials put them, and those tagged 2 moved as one body. The undoped stacks' and crystalline oxides' values were calculated beforehand in the DFT code, with the same PAW files. A threshold shift is the vacuum step of a blank, which is the same stack with a layer of HfO₂, less this stack's.", "check_against_measurements": "This method missed its check: for six elements, differences between mean shifts were 0.32 V off, where 0.25 was allowed and predicting no change gives 0.44. That supports a large change's direction, and not its size. The other quantities are unchecked. No measured shift was compared for Ge. No measured shift was compared for Sn.", "limits": "There is no silicon channel, gate metal or fixed charge, and the layer was put at the interface by hand. The potentials have no explicit long-range electrostatics. PET-MAD's energies favour large dipoles more than r²SCAN's do, so it probably exaggerates differences between layers. The slab's free faces can set its gap. The melt's height is fixed by an assumed volume for each oxide, which the added thickness mostly repeats.", "note": "This is one small glass. Its step scatters from glass to glass by 0.6 to 1.2 V, depending on the layer, so only the mean of many is a prediction. A state's shares are as the DFT code divides it among the atoms, and another division would give other shares.", "zero_of_the_shifts": "The blank only adds HfO₂ to HfO₂, which should shift nothing, yet its vacuum step lies 0.26 ± 0.05 V from that of the stack with no layer, for an unknown cause. So the zero of these shifts is unsure by about that much, and those from the blank were mostly more negative than the measured ones.", "threshold_shift_of_all_cells_V": {"mean": 0.03, "standard_error": 0.074, "cells": 123, "mean_from_the_stack_with_no_layer": 0.295}, "r2SCAN": {"vacuum_step_hafnia_less_silica_eV": -2.344, "slab_gap_eV": 3.356, "highest_filled_state_shares": {"Si": 0.02, "O": 0.96, "Hf": 0.01, "Sn": 0.01, "Ge": 0.0}, "lowest_empty_state_shares": {"Si": 0.02, "O": 0.59, "Hf": 0.06, "Sn": 0.31, "Ge": 0.02}, "threshold_shift_V": 1.078, "largest_force_left_eV_per_angstrom": 0.119, "dopants": {"Ge": {"effective_coordination_number": 4.41, "oxygen_bond_angstrom": 1.82, "share_of_its_oxygens_on_Si": 0.11, "share_of_its_oxygens_on_Hf": 0.78}, "Sn": {"effective_coordination_number": 4.74, "oxygen_bond_angstrom": 2.001, "share_of_its_oxygens_on_Si": 0.46, "share_of_its_oxygens_on_Hf": 0.46}}, "Si_O_Si_bridges": 42, "oxygens_on_one_Si": 12, "O_O_bonds": 0}, "structure_from_the_learned_potentials": {"cell_angstrom": [10.5, 10.5, 29.0], "elements": "Si O Si O O O O O O Si O O Si O O O Si O O O Si O O O Si O O O O O Si O Si Si Si Si Si Si O O O O O Si Si O O O Si O O Si O Si Si O O Si O Si O O O O Si O O O O O Si O O O O Hf O O O O Hf O O Hf O Hf Hf O O O O O Hf O Hf O Hf O Hf Hf Hf O Hf O Hf O Hf O Hf O O Hf O O Hf O Hf O O O O O O Hf Hf Hf Hf O O O O Hf O O O O O O O O O Hf O O O Sn O O Sn Sn O O O Sn Ge O O O Ge O Sn O Sn O O O O O", "tags": "110101100111101110000000111110101111000111001001001010011001101110010001122221121222121211112112111212122211222112112211121112211222222211112212111111111111111111111111", "positions_angstrom": [[7.014, 1.727, 13.549], [6.094, 0.704, 14.44], [9.562, 9.841, 6.406], [1.321, 9.256, 12.58], [8.583, 8.67, 5.798], [1.638, 6.832, 11.42], [2.986, 4.818, 12.269], [3.155, 3.699, 7.961], [9.185, 4.072, 5.701], [3.071, 6.111, 11.313], [9.756, 0.234, 11.2], [2.187, 6.801, 18.384], [6.584, 8.396, 9.489], [2.905, 9.26, 7.693], [5.046, 9.02, 9.298], [6.236, 3.048, 10.199], [3.472, 9.582, 9.195], [1.441, 1.63, 7.396], [7.373, 2.01, 5.88], [2.531, 6.176, 7.411], [7.741, 3.559, 6.332], [5.068, 5.57, 7.69], [2.299, 7.861, 5.47], [6.284, 1.317, 8.152], [2.773, 1.806, 10.622], [1.691, 2.686, 9.73], [7.673, 9.344, 10.249], [5.622, 4.972, 11.701], [5.997, 2.889, 13.014], [8.574, 0.166, 7.422], [1.53, 0.259, 13.153], [7.752, 3.458, 7.987], [5.801, 6.57, 11.829], [7.143, 2.417, 9.062], [5.425, 3.384, 11.551], [8.922, 1.608, 11.304], [7.122, 0.737, 6.895], [2.515, 6.272, 5.793], [0.587, 4.054, 7.416], [3.433, 0.652, 9.653], [8.38, 2.033, 14.458], [3.42, 5.62, 9.801], [2.121, 0.061, 5.492], [1.067, 1.28, 5.827], [1.228, 8.38, 11.214], [4.037, 5.784, 5.316], [10.129, 0.573, 5.493], [2.352, 8.893, 10.152], [3.575, 5.255, 8.245], [0.416, 9.106, 6.917], [9.695, 2.853, 11.985], [7.108, 8.424, 6.496], [7.58, 1.174, 12.145], [5.492, 5.781, 6.13], [1.964, 9.177, 6.367], [6.484, 7.093, 10.45], [1.966, 1.2, 11.891], [1.657, 3.068, 8.133], [7.347, 8.009, 8.056], [0.13, 6.152, 14.895], [10.152, 8.312, 10.781], [6.373, 9.893, 6.337], [4.253, 7.11, 11.845], [3.994, 2.688, 11.237], [8.955, 9.316, 11.27], [0.985, 2.749, 5.118], [1.237, 5.369, 5.245], [8.479, 1.905, 9.789], [6.233, 7.219, 5.864], [6.572, 4.59, 5.804], [0.334, 4.105, 5.815], [0.152, 0.848, 13.884], [1.62, 6.321, 14.368], [2.251, 8.13, 22.061], [0.488, 3.196, 23.876], [4.0, 7.016, 22.348], [5.746, 5.61, 21.862], [0.728, 9.392, 20.143], [7.865, 9.317, 19.561], [7.504, 0.39, 23.813], [6.045, 10.234, 19.825], [3.996, 3.2, 23.875], [0.495, 0.388, 23.819], [3.994, 1.765, 22.35], [10.16, 2.745, 16.232], [0.5, 7.013, 22.355], [8.973, 5.322, 19.751], [7.492, 3.199, 23.872], [3.958, 4.311, 19.922], [0.376, 6.752, 20.104], [2.272, 1.356, 18.07], [5.559, 1.274, 18.703], [9.243, 4.349, 23.449], [5.75, 3.81, 18.131], [5.732, 5.347, 19.746], [2.239, 0.353, 21.864], [9.487, 10.419, 19.767], [2.293, 9.18, 18.203], [7.309, 2.47, 18.579], [2.242, 4.348, 23.45], [2.373, 0.155, 19.777], [5.744, 2.881, 22.054], [0.477, 2.7, 18.41], [3.993, 5.64, 23.816], [0.49, 1.763, 22.347], [4.006, 8.448, 23.876], [7.874, 8.136, 17.703], [5.175, 6.322, 17.957], [5.745, 4.35, 23.444], [7.5, 8.449, 23.874], [5.751, 8.133, 22.053], [4.048, 8.023, 18.554], [0.546, 1.492, 20.101], [9.243, 5.609, 21.869], [2.124, 5.257, 19.711], [9.053, 3.689, 18.275], [9.253, 9.601, 23.445], [9.254, 8.131, 22.061], [7.373, 4.079, 20.051], [3.644, 1.704, 20.247], [5.948, 8.768, 18.302], [0.505, 8.446, 23.882], [2.191, 3.834, 18.168], [3.962, 2.742, 18.514], [9.343, 0.708, 16.002], [7.496, 1.765, 22.343], [5.753, 9.598, 23.445], [7.42, 6.655, 20.235], [4.111, 9.543, 19.955], [5.748, 0.356, 21.862], [7.491, 5.642, 23.821], [7.5, 7.016, 22.349], [3.997, 0.39, 23.818], [2.241, 2.877, 22.064], [9.249, 0.356, 21.858], [2.236, 5.605, 21.866], [9.86, 8.614, 18.178], [1.737, 3.138, 14.395], [0.365, 4.215, 19.833], [9.665, 7.367, 14.583], [0.494, 5.638, 23.826], [2.252, 9.599, 23.45], [4.198, 2.058, 16.402], [9.242, 2.883, 22.056], [7.248, 4.242, 15.842], [10.321, 2.86, 13.861], [6.578, 6.956, 13.193], [8.284, 9.381, 15.977], [2.778, 4.749, 14.181], [7.852, 8.042, 14.297], [8.427, 9.113, 12.785], [6.894, 7.266, 15.949], [4.237, 5.17, 15.351], [2.612, 0.44, 16.208], [0.89, 8.045, 18.862], [9.336, 1.097, 18.124], [2.712, 0.243, 14.263], [7.626, 1.304, 20.204], [5.548, 0.892, 16.123], [7.15, 1.34, 16.799], [9.082, 4.551, 16.418], [0.141, 5.765, 16.499], [5.869, 5.535, 16.269], [0.657, 0.116, 16.361], [4.124, 6.869, 20.21], [8.371, 6.155, 17.91], [4.424, 10.024, 16.524], [9.779, 4.78, 14.346]]}, "structure_after_r2SCAN": {"cell_angstrom": [10.5, 10.5, 29.0], "elements": "Si O Si O O O O O O Si O O Si O O O Si O O O Si O O O Si O O O O O Si O Si Si Si Si Si Si O O O O O Si Si O O O Si O O Si O Si Si O O Si O Si O O O O Si O O O O O Si O O O O Hf O O O O Hf O O Hf O Hf Hf O O O O O Hf O Hf O Hf O Hf Hf Hf O Hf O Hf O Hf O Hf O O Hf O O Hf O Hf O O O O O O Hf Hf Hf Hf O O O O Hf O O O O O O O O O Hf O O O Sn O O Sn Sn O O O Sn Ge O O O Ge O Sn O Sn O O O O O", "tags": "110101100111101110000000111110101111000111001001001010011001101110010001122221121222121211112112111212122211222112112211121112211222222211112212111111111111111111111111", "positions_angstrom": [[6.914, 1.461, 13.389], [5.946, 0.385, 14.167], [9.562, 9.841, 6.406], [1.212, 9.078, 12.463], [8.583, 8.67, 5.798], [1.522, 6.686, 11.338], [2.798, 4.635, 12.135], [3.155, 3.699, 7.961], [9.185, 4.072, 5.701], [2.961, 5.986, 11.283], [9.696, 0.083, 11.098], [2.002, 6.44, 18.135], [6.506, 8.281, 9.461], [2.905, 9.26, 7.693], [4.998, 8.949, 9.289], [6.23, 3.015, 10.182], [3.437, 9.504, 9.193], [1.441, 1.63, 7.396], [7.373, 2.01, 5.88], [2.531, 6.176, 7.411], [7.741, 3.559, 6.332], [5.068, 5.57, 7.69], [2.299, 7.861, 5.47], [6.284, 1.317, 8.152], [2.718, 1.718, 10.597], [1.685, 2.662, 9.727], [7.555, 9.168, 10.323], [5.487, 4.833, 11.726], [5.981, 2.718, 12.961], [8.574, 0.166, 7.422], [1.446, 0.07, 13.02], [7.752, 3.458, 7.987], [5.672, 6.43, 11.735], [7.14, 2.407, 9.036], [5.386, 3.248, 11.527], [8.856, 1.449, 11.199], [7.122, 0.737, 6.895], [2.515, 6.272, 5.793], [0.587, 4.054, 7.416], [3.377, 0.559, 9.659], [8.272, 1.689, 14.311], [3.423, 5.591, 9.791], [2.121, 0.061, 5.492], [1.067, 1.28, 5.827], [1.139, 8.226, 11.09], [4.037, 5.784, 5.316], [10.129, 0.573, 5.493], [2.311, 8.753, 10.1], [3.575, 5.255, 8.245], [0.416, 9.106, 6.917], [9.605, 2.676, 11.929], [7.108, 8.424, 6.496], [7.477, 0.98, 11.961], [5.492, 5.781, 6.13], [1.964, 9.177, 6.367], [6.301, 6.917, 10.321], [1.857, 1.081, 11.818], [1.657, 3.068, 8.133], [7.347, 8.009, 8.056], [0.047, 5.889, 14.845], [10.067, 8.164, 10.651], [6.373, 9.893, 6.337], [4.128, 6.961, 11.887], [3.966, 2.53, 11.25], [8.907, 9.163, 11.224], [0.985, 2.749, 5.118], [1.237, 5.369, 5.245], [8.477, 1.84, 9.704], [6.233, 7.219, 5.864], [6.572, 4.59, 5.804], [0.334, 4.105, 5.815], [0.068, 0.608, 13.779], [1.558, 6.076, 14.385], [2.042, 7.721, 21.792], [0.279, 2.788, 23.607], [3.791, 6.608, 22.079], [5.536, 5.201, 21.593], [0.539, 8.992, 19.868], [7.663, 8.934, 19.348], [7.295, -0.019, 23.544], [5.84, 9.856, 19.565], [3.787, 2.792, 23.605], [0.285, -0.021, 23.55], [3.785, 1.357, 22.08], [10.05, 2.408, 16.037], [0.291, 6.605, 22.085], [8.784, 4.903, 19.516], [7.283, 2.791, 23.603], [3.78, 3.915, 19.662], [0.171, 6.361, 19.835], [2.065, 0.98, 17.826], [5.363, 0.93, 18.502], [9.033, 3.94, 23.18], [5.565, 3.453, 17.84], [5.536, 4.961, 19.481], [2.029, -0.056, 21.595], [9.285, 10.036, 19.491], [2.106, 8.815, 17.902], [7.123, 2.082, 18.291], [2.033, 3.94, 23.18], [2.172, -0.237, 19.519], [5.535, 2.472, 21.785], [0.301, 2.329, 18.176], [3.783, 5.232, 23.546], [0.281, 1.354, 22.078], [3.797, 8.04, 23.607], [7.665, 7.729, 17.514], [4.983, 5.954, 17.703], [5.536, 3.942, 23.174], [7.29, 8.04, 23.605], [5.541, 7.724, 21.784], [3.857, 7.65, 18.283], [0.339, 1.091, 19.855], [9.034, 5.2, 21.6], [1.952, 4.88, 19.445], [8.882, 3.297, 18.062], [9.044, 9.193, 23.176], [9.044, 7.722, 21.792], [7.161, 3.688, 19.79], [3.427, 1.31, 19.986], [5.755, 8.394, 18.066], [0.296, 8.037, 23.612], [2.009, 3.466, 17.922], [3.776, 2.358, 18.252], [9.223, 0.321, 15.74], [7.286, 1.356, 22.074], [5.544, 9.19, 23.175], [7.22, 6.273, 19.968], [3.904, 9.151, 19.69], [5.538, -0.052, 21.593], [7.282, 5.233, 23.552], [7.291, 6.608, 22.08], [3.788, -0.019, 23.549], [2.032, 2.468, 21.795], [9.039, -0.053, 21.589], [2.027, 5.196, 21.597], [9.642, 8.221, 17.94], [1.638, 2.88, 14.267], [0.191, 3.829, 19.603], [9.592, 7.107, 14.529], [0.285, 5.229, 23.557], [2.042, 9.19, 23.181], [4.006, 1.638, 16.193], [9.033, 2.475, 21.787], [7.153, 3.831, 15.644], [10.231, 2.605, 13.78], [6.541, 6.841, 13.019], [8.078, 9.059, 15.826], [2.655, 4.487, 14.035], [7.798, 7.795, 14.167], [8.506, 8.975, 12.787], [6.803, 6.86, 15.751], [4.231, 4.763, 15.066], [2.437, -0.026, 16.044], [0.687, 7.655, 18.586], [9.156, 0.722, 17.85], [2.635, 0.005, 14.111], [7.45, 0.915, 19.928], [5.351, 0.501, 15.832], [6.916, 0.953, 16.564], [8.954, 4.222, 16.241], [-0.002, 5.448, 16.432], [5.789, 5.126, 16.087], [0.484, -0.373, 16.142], [3.903, 6.47, 19.942], [8.153, 5.73, 17.69], [4.276, 9.6, 16.262], [9.698, 4.536, 14.242]]}, "run_times": ["melt and quench of 2 cells with the learned potential PET-MAD, 64 runs (168 atoms): 3,478 to 8,667 s each on 4 vCPUs (AMD EPYC).", "r²SCAN relaxation, 128 runs (168 atoms): 98 to 833 s each on 16 vCPUs (AMD EPYC, Intel Xeon).", "HSE06 single point, 4 runs (168 atoms): 520 to 907 s each on 16 vCPUs (AMD EPYC, Intel Xeon)."]}